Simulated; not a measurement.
{"formula": "CoGe", "space_group": "P2_13", "property": "a calculation that gave no result", "of": {"calculation": "a vacancy", "settings": {"element": "Co"}}, "method": {"name": "a vacancy, for the crystal as relaxed in r²SCAN", "program": "dft"}, "notes": ["The remaining notes are on the crystal's structure and ground state.", "A real form can lie above another if it is made at high pressure or temperature. DFT can also misrank two forms, as r²SCAN puts rutile above anatase, and hcp Co above bcc.", "r²SCAN puts the magnetic metals Cr, Fe and Co too low in energy beside many of their compounds, so one that has been made can seem unstable, most of all where that element is among its competing phases."], "caution": "The crystal's structure or ground state is in some doubt; see the notes after the results.", "structure": {"cell": {"a": 4.587}, "sites": [["Co", "4a", 0.1138, 0.1138, 0.1138], ["Ge", "4a", 0.4103, 0.4103, 0.4103]], "relaxed_in": "r²SCAN", "starting_structure": "a calculated one from the Materials Project"}, "ground_state": {"method": "r²SCAN", "program": "dft", "energy_above_hull_meV_per_atom": 84, "magnetic_order": "antiferromagnetic", "kind_of_order_is_decided_in_this_method": false}, "notes_on_the_results": {"notes": ["The calculation didn't finish.", "The remaining notes are on the crystal's structure and ground state.", "The crystal lies 84 meV per atom above another structure of this formula, one built by analogy with a form of NiGe, in space group Pnma.", "The magnetic order is undecided, since the lowest states are too close to rank with confidence. DFT often gives a metal weak moments that the real one lacks, so this one's may not be real.", "In its magnetic order, a distortion strains the crystal by up to 0.5% and shifts atoms by up to 0.02 Å, which is averaged out in the structure that is given."]}, "run_times": {"this_calculation": ["The learned potential PET-OMat, relaxations of a supercell with a vacancy (95 atoms, 2 defect positions): 26 s on 16 vCPUs (Intel Xeon).", "r²SCAN relaxation in a fixed cell, unfinished, 2 runs (95 atoms, 3×3×3 k-mesh, spin-polarised): 6.3 h each on 16 vCPUs (AMD EPYC).", "r²SCAN single point, 2 runs (16 atoms, spin-polarised): 53 s (162 k-points) and 2.5 min (750 k-points) on 16 vCPUs (AMD EPYC).", "Together these used 203 vCPU-hours."]}}